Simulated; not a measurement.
{"formula": "TaRh2Zn", "space_group": "I4/mmm", "property": "optical response and colour of a metal", "method": {"name": "r²SCAN", "program": "dft", "known_error": "In our tests on 21 metals, its reflectance near 633 nm missed the measured one by 4 percentage points in the median, but by 19 to 28 in copper, TiN and AuAl₂, and in an earlier test by 38 in VN."}, "notes": ["The spectrum is that of independent particles, without local fields or spin–orbit coupling. The free electrons' damping isn't calculated, but taken as 0.1 eV. The transitions between bands are smeared by 0.1 eV, and their lifetimes, which would smooth peaks and dips, are left out.", "A reflectance is a flat surface's at normal incidence, and the colour is that of its mirror reflection in daylight. They and ε are means over polarisations. The film is free-standing and has that mean ε, and the sunlight is AM1.5G. The sphere is far smaller than the wavelength, and a value for a range is a mean over photon energy. The dip is the lowest clear local minimum from 390 to 750 nm, and its place is only rough.", "The lowest plasmon is taken as the first energy at which ε₁ rises through zero with an ε₂ under 2, or under 5 if that zero is sharp. The strongest peak of energy loss can lie far higher. Over 8 eV ε₁ often grazes zero, so the plasmon can be many eV wide, and another zero could have counted. Its energy hasn't been tested against measurement."], "structure": {"cell": {"a": 4.431, "c": 5.942}, "sites": [["Ta", "2a", 0, 0, 0], ["Rh", "4d", 0, 0.5, 0.25], ["Zn", "2b", 0, 0, 0.5]], "relaxed_in": "r²SCAN", "starting_structure": "a calculated one from the Alexandria database"}, "values": {"unscreened_plasma_energy_of_free_electrons_eV": 4.26, "least_unscreened_plasma_energy_over_polarisations_eV": 2.27, "polarisation_of_plasmon_and_onset": "across c", "lowest_plasmon_eV": 15.93, "interband_onset_eV": null, "reflectance_percent": {"450 nm": 48, "550 nm": 42, "633 nm": 45, "650 nm": 46}, "permittivity_at_633_nm": {"ε1": 8.2, "ε2": 17}, "dip_in_reflectance": {"wavelength_nm": 560, "reflectance_percent": 42}, "interband_ε2": {"0.5 eV": 18, "0.75 eV": 22, "1 eV": 30, "1.25 eV": 24, "1.5 eV": 18, "2 eV": 16, "3 eV": 21, "5 eV": 12}, "colour_CIELAB": {"L*": 72, "a*": 3, "b*": -5, "C*": 6}, "sunlight_absorbed_by_an_opaque_piece_percent": 48, "daylight_through_a_10_nm_film_percent": 28, "width_of_hyperbolic_range_eV": 0.15, "absorption_of_a_small_sphere_in_water_um2_per_um3": {"400 to 700 nm": 8.5, "700 to 1350 nm": 5.6}, "mean_interband_ε2_from_800_to_2500_nm": 23}, "ground_state": {"method": "r²SCAN", "program": "dft", "energy_above_hull_meV_per_atom": 48, "magnetic_order": "none"}, "notes_on_the_results": {"notes": ["The free electrons' plasma energy is 4.26 eV (5.0 across c and 2.3 along c). The plasmon is given for light polarised across c, where the crystal conducts best. That polarisation's ε₁ first rises through zero at 0.92 eV, but with an ε₂ of 32 that is too damped to count as a plasmon. The lowest zero that is sharp, or has little loss, is the plasmon at 15.93 eV.", "Up to 8 eV, the mean ε₂ of the transitions between bands has local peaks of 30 at 1.0 eV and 30 at 3.3 eV. For light polarised across c, the ε₂ of the transitions between bands is already over 1 at 0.3 eV, the lowest energy that is looked at, so no onset is given. A clear window, in which it stays under 1 just above the plasmon, is looked for only where the plasmon lies under 5 eV.", "At 633 nm, depending on the polarisation, it reflects 42% across c and 52% along c, a contrast of 10 points.", "Between 0.5 and 5 eV, a small sphere of it in water absorbs with its most prominent peak at 2.06 eV, where its cross-section for each volume is 9.2 μm² per μm³ and ε is 7.1 + 12i for the polarisation that absorbs most. By 5 eV that cross-section has risen further, to 43. The sphere's plasmon needs ε₁ near −3.5 and a small ε₂.", "From 0.45 eV to 0.60 eV the crystal is hyperbolic: ε₁ is negative for one polarisation and positive for another, and in both larger in size than ε₂. The loss matters least at 0.50 eV, where ε is −58 + 41i across c and 20 + 13i along c. Its lower end is set by the positive ε₁, and just beyond it ε is 13 + 15i along c. Its upper end is set by the negative ε₁, and just beyond it ε is −31 + 31i across c.", "The remaining notes are on the crystal's structure and ground state.", "The crystal's relaxation began in space group Pmmn with 8 atoms in the primitive cell, and ended within 0.03 Å of the higher symmetry of space group I4/mmm.", "The crystal lies 48 meV per atom above another structure of this formula, one from OQMD in space group I4/mmm too, with much the same sites."]}, "run_times": {"this_property": ["r²SCAN single point with independent-particle optics (4 atoms, 10×10×10 k-mesh, 65 bands, k·p interpolation between the k-points): 37 s on 4 vCPUs (Intel Xeon)."]}}